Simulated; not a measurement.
{"formula": "Sn3TeSe8", "space_group": "R-3m", "property": "plasma frequency and Fermi velocity", "method": {"name": "r²SCAN+rVV10", "program": "The DFT code and BoltzTraP2 26.3.1", "known_error": "In our tests on 28 metals, its plasma frequencies missed the measured ones by 13% in the median and were mostly too high, most of all in the magnets Fe and FeSn, at 1.7 and 2.6 times the measured."}, "notes": ["BoltzTraP2 interpolated the bands from 476 irreducible k-points. The sums over the Fermi surface are at 300 K, without spin–orbit coupling. The plasma frequency is Drude's, unscreened. All electrons are taken to have one mean free path λ, which isn't calculated. Correlations that make electrons heavier are left out."], "caution": "Some of these results are doubtful; see the notes after them.", "values": {"plasma_frequency_eV": 0.37, "rms_fermi_velocity_1e5_m_per_s": 1.96, "resistivity_times_mean_free_path_1e-16_ohm_m2": 771, "lowest_plasma_frequency_eV": 0.31, "highest_plasma_frequency_eV": 0.4, "resistivity_times_mean_free_path_along_best_axis_1e-16_ohm_m2": 668, "resistivity_times_mean_free_path_along_worst_axis_1e-16_ohm_m2": null}, "structure": {"cell": {"a": 7.705, "c": 18.905}, "sites": [["Sn", "9d", 0.5, 0, 0.5], ["Te", "3b", 0, 0, 0.5], ["Se", "6c", 0, 0, 0.2492], ["Se", "18h", 0.1618, 0.8382, 0.0815]], "relaxed_in": "r²SCAN+rVV10", "starting_structure": "a calculated one from the Alexandria database"}, "ground_state": {"method": "r²SCAN+rVV10", "program": "dft", "energy_above_hull_meV_per_atom": 14, "magnetic_order": "none"}, "notes_on_the_results": {"notes": ["The plasma frequency is 0.40 eV in the ab plane and 0.31 along c, with a root mean square of 0.37. On their own k-mesh, these sums have 0.037 states per eV and atom at the Fermi level.", "The resistivity times λ is 668 × 10⁻¹⁶ Ω m² in the ab plane and 1100 along c, with a harmonic mean of 771. A product of over 999 isn't given as a value, since it is only rough, and the k-mesh's noise can make it far too low.", "In this method it has few carriers, whose number rests on a slight overlap of the bands, so these figures are only rough.", "The remaining notes are on the crystal's structure and ground state.", "The crystal's relaxation began in space group C2/m with 12 atoms in the primitive cell, and ended within 0.03 Å of the higher symmetry of space group R-3m.", "The ground state's bands, in r²SCAN+rVV10, touch or overlap only slightly, and that functional can close a real gap."]}, "run_times": {"this_property": ["r²SCAN+rVV10 single point with band energies, 5 runs (12 atoms, 5×5×5 k-mesh): from 17 s (bands at 68 k-points) to 40 s (bands at 476 k-points) on 16 vCPUs (AMD EPYC), summing to 2.4 min.", "BoltzTraP2, band interpolation and Boltzmann transport, 3 runs (12 atoms, 3 bands): from 2 s (68 irreducible k-points) to 3 s (476 irreducible k-points) on 4 vCPUs (AMD EPYC), summing to 8 s.", "Together these used 38 vCPU-minutes."]}}